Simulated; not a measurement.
{"formula": "CuCr4GeS8", "space_group": "F-43m", "property": "lattice thermal conductivity", "of": {"temperature_K": 300}, "method": {"name": "the phonons' Boltzmann equation with three-phonon, four-phonon and isotope scattering but none by electrons or spins, and wave-like tunnelling between branches, on forces from r²SCAN", "program": "The DFT code, phono3py 4.13 and FourPhonon 1.3, with our own scripts for the force constants", "known_error": "In our test on six metals, against the lattice's part in published calculations that have the electrons' scattering, three came within 15% and three were about 2 to 4 times too high, and four carbides and nitrides that we checked for their high values were 4 to 9 times too high."}, "notes": ["The crystal is taken as perfectly ordered, and any mixing of its elements on one kind of site, as in a solid solution, would usually lower the conductivity, and greatly if their masses differ widely.", "The conductivity is a mean over directions, for the perfect lattice as it is at 0 K, whether or not that survives to this temperature.", "The force constants were fitted to the forces in 56 randomly displaced supercells, without the long-range forces of Born charges, which need a gap.", "The forces are those of the ferromagnetic state that was calculated, at 0 K. Heat that the spins carry is left out, and so is their scattering of phonons. That scattering would lower the lattice's part, above all where the spins are disordered.", "In r²SCAN the crystal has no gap, or one of under 0.1 eV. Heat that electrons carry, which is most of a good metal's, is left out, and so is their scattering of phonons. In our test, InAs, InSb and black phosphorus, whose calculated gaps are under 0.1 eV, came within 13% of their measured conductivities. Cu, TiC and θ-TaN came within 15% of the lattice's part in published calculations that have that scattering, but W was 4 times as high. Al was about 2 to 3.5 times as high as published even without it. TiN, HfN, TaC and NbC, which were checked for their high values, were 4 to 9 times as high as published lattice parts.", "The strongest bonds set the cubic forces' share, which says little of a loosely held atom.", "The carriers' medians are weighted by the heat that each mode carries, and that of the free path needn't be the product of the other two. These medians follow whichever modes still carry the heat, so more scattering can raise them.", "Branches are counted from the lowest at each wavevector.", "The phonons' mesh has 729 wavevectors, and a listed mode's share of the heat is that of all its equivalent wavevectors together. The modes nearest Γ also stand for the longer waves that the mesh misses, so their shares, and those of the lowest frequencies, depend on the mesh.", "Tunnelling between branches is in the conductivity, and is left out of the shares of the heat and of the medians.", "An element's sites are numbered in the order in which the structure lists them.", "The heat capacity and the diffusivity too are the vibrations' alone.", "The supercells' electrons are smeared by 0.2 eV, which weakens any anomaly that comes from the Fermi surface.", "Wavevectors q are in the reciprocal axes of the conventional cell.", "The remaining notes are on the crystal's structure and ground state.", "Without a U, r²SCAN can turn an insulating sulfide or selenide with moments into a metal, as r²SCAN did GaV₄S₈ in our tests, though most such metals had no gap in HSE06 either.", "r²SCAN can give a metal moments that are too large, or that the real one lacks, and can choose the wrong order."], "values": {"conductivity_W_per_m_K": 7.8, "isotopically_pure_conductivity_W_per_m_K": 7.9, "conductivity_in_100_nm_grains_W_per_m_K": 4.7, "frequency_below_which_heat_is_carried_in_100_nm_grains_cm-1": {"50%": 76, "90%": 186}, "percent_of_heat_by_the_lowest_three_branches_in_100_nm_grains": 71, "lattice_thermal_diffusivity_mm2_per_s": 3.8, "isochoric_heat_capacity_MJ_per_m3_K": 2.06, "heat_carriers": {"median_free_path_nm": 52, "median_speed_km_per_s": 3.0, "median_lifetime_ps": 17, "percent_of_heat_capacity_that_carries_half_the_heat": 1.1}, "frequency_below_which_heat_is_carried_cm-1": {"50%": 59, "90%": 155}, "percent_of_heat_by_frequency_cm-1": {"0 to 20": 10, "20 to 40": 22, "40 to 60": 18, "60 to 80": 19, "80 to 100": 11, "100 to 120": 4, "120 to 140": 2, "140 to 160": 5, "160 to 180": 2, "180 to 200": 2, "over 200": 5}, "percent_of_heat_by_branch": {"1": 30, "2": 29, "3": 22, "4": 2, "5": 1, "6": 0, "7 to 42": 15}, "modes_that_carry_the_most_heat": [{"branch": 3, "at": "q = (1/9, 1/9, 1/9)", "equivalent_wavevectors": 8, "frequency_cm-1": 37, "speed_km_per_s": 5.7, "lifetime_ps": 42, "percent_of_heat": 5.8}, {"branch": 1, "at": "q = (1/9, 1/9, 1/9)", "equivalent_wavevectors": 8, "frequency_cm-1": 19, "speed_km_per_s": 3.0, "lifetime_ps": 140, "percent_of_heat": 5.2}, {"branch": 2, "at": "q = (1/9, 1/9, 1/9)", "equivalent_wavevectors": 8, "frequency_cm-1": 19, "speed_km_per_s": 3.0, "lifetime_ps": 140, "percent_of_heat": 5.2}, {"branch": 3, "at": "q = (2/9, 0, 0)", "equivalent_wavevectors": 6, "frequency_cm-1": 42, "speed_km_per_s": 5.5, "lifetime_ps": 44, "percent_of_heat": 4.0}, {"branch": 3, "at": "q = (1/3, 1/9, 1/9)", "equivalent_wavevectors": 24, "frequency_cm-1": 68, "speed_km_per_s": 5.1, "lifetime_ps": 14, "percent_of_heat": 3.4}, {"branch": 1, "at": "q = (1/3, 1/9, 1/9)", "equivalent_wavevectors": 24, "frequency_cm-1": 37, "speed_km_per_s": 3.1, "lifetime_ps": 34, "percent_of_heat": 3.0}, {"branch": 2, "at": "q = (1/3, 1/9, 1/9)", "equivalent_wavevectors": 24, "frequency_cm-1": 38, "speed_km_per_s": 3.0, "lifetime_ps": 34, "percent_of_heat": 2.7}, {"branch": 3, "at": "q = (2/9, 2/9, 0)", "equivalent_wavevectors": 12, "frequency_cm-1": 59, "speed_km_per_s": 5.3, "lifetime_ps": 20, "percent_of_heat": 2.7}], "heat_capacity_weighted_anharmonic_linewidth_percent_of_frequency": 0.9, "cubic_forces_at_classical_thermal_displacements_percent_of_harmonic": 16, "four_phonon_percent_of_heat_carrying_phonons_scattering": 5, "tunnelling_percent_of_conductivity": 3}, "structure": {"cell": {"a": 9.994}, "sites": [["Cu", "4a", 0, 0, 0], ["Cr", "16e", 0.6287, 0.6287, 0.6287], ["Ge", "4c", 0.25, 0.25, 0.25], ["S", "16e", 0.387, 0.387, 0.387], ["S", "16e", 0.8669, 0.8669, 0.8669]], "relaxed_in": "r²SCAN", "starting_structure": "a guess, made by putting other elements into another crystal's structure, and relaxing or resizing it with learned potentials"}, "ground_state": {"method": "r²SCAN", "program": "dft", "energy_above_hull_meV_per_atom": 4, "magnetic_order": "ferromagnetic"}, "notes_on_the_results": {"notes": ["The conductivity would be 5% higher without four-phonon scattering, and 1% lower in the relaxation-time approximation.", "Our own correction for the longest sound waves, which phono3py's mesh samples poorly, gives 12% of the conductivity.", "The grains' walls are taken to scatter every phonon. The conductivity in grains includes 0.22 W/(m K) of tunnelling, which was calculated again with the walls' scattering added to the modes' widths.", "By the fitted force constants, the lowest optical mode at Γ is 120 cm⁻¹, with 77% of its kinetic energy on Cu and 11% on Ge; and the lowest mode of the waves that double the cell, at L, is 73 cm⁻¹, moving the atoms mostly across the wavevector, with 43% of its kinetic energy on S (23% on S1 and 20% on S2), 36% on Cr, 11% on Ge and 10% on Cu. A mode can be low because its atoms are heavy, so these shares needn't show which atom is held most loosely.", "A separate calculation of its harmonic spectrum, by frozen waves, found no imaginary mode at its own wavevectors."]}, "run_times": {"this_property": ["Drawing of randomly displaced supercells: 1 s on 4 vCPUs (AMD EPYC).", "r²SCAN single point, 60 runs (spin-polarised): from 31 s (42 atoms, 24 k-points) to 3.7 min (70 atoms, 50 k-points) on 16 vCPUs (AMD EPYC), summing to 61 min.", "phono3py and FourPhonon, phonon Boltzmann transport with three-phonon scattering and randomly sampled four-phonon processes, after a fit of force constants to given forces (14 atoms, 729 three-phonon q-points): 83 s on 16 vCPUs (Intel Xeon).", "Together these used 17 vCPU-hours."]}}